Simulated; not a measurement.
{"formula": "PbBeF4", "space_group": "Pnma", "property": "orbital make-up of the electronic states", "method": {"name": "r²SCAN+rVV10, with Löwdin's projections of the states", "program": "our DFT code", "known_error": "In our tests on 61 crystals, our DFT code and VASP agreed within 0.05 eV on a centre and 1 point on a share nine times in ten, but another choice of orbitals often changes a share by 10 to 60% of itself, and typically moves a centre by 0.1 eV, or by 0.3 for an early metal's d and 0.7 for a metal's p."}, "notes": ["Our DFT code projects the states on free atoms' orbitals, made orthogonal by Löwdin's method, and our own script averages over energy, so counts and shares are approximate.", "A shell's centre is the mean energy of the middle 80% of its filled states, over all its element's atoms, and its marks are the means around their 10% and 90% points. Its count includes its share of the bonds, so a formally empty shell has one too.", "What a shell has below the lowest energy that is counted, as in the 2s bands of N, O and F, is left out, so its count can be short.", "Energies are from the valence-band top, and states are counted down to −12 eV, or −17 for Pb 6s. A shell may have gaps between its marks, so its centre is a mean and needn't be a level. Weight in a distant band can pull a mark far out, and the centre too.", "The shares of the highest filled and the lowest empty state are means over any states that are degenerate with them. Those within 0.3 eV can differ, since a flatter band nearby can outweigh that state.", "The rest of the states lies in shells that aren't named, such as most elements' outer s, or in no orbital, as between the atoms.", "These states are calculated without spin–orbit coupling, which would split Pb 6p.", "The remaining notes are on the crystal's structure and ground state.", "Without spin–orbit coupling, the gap in r²SCAN+rVV10 of a halide of Tl or Pb is typically about 10% too narrow.", "With spin–orbit coupling a gap in r²SCAN+rVV10 is usually too narrow, so it needn't be nearer the real one than the gap without."], "caution": "The crystal's structure or ground state is in some doubt; see the notes after the results.", "structure": {"cell": {"a": 8.736, "b": 5.334, "c": 6.996}, "sites": [["Pb", "4c", 0.2428, 0.25, 0.2512], ["Be", "4c", 0.0584, 0.25, 0.764], ["F", "4c", 0.1328, 0.25, 0.5622], ["F", "4c", 0.2003, 0.25, 0.9021], ["F", "8d", -0.0329, 0.0091, 0.7954]], "relaxed_in": "r²SCAN+rVV10", "starting_structure": "a calculated one from the Materials Project"}, "values": {"filled_shells": {"Pb 6s": {"electrons_per_atom": 1.8, "centre_eV": -3.61, "lower_mark_eV": -6.3, "upper_mark_eV": -0.1}, "Pb 6p": {"electrons_per_atom": 0.6, "centre_eV": -3.05, "lower_mark_eV": -4.3, "upper_mark_eV": -1.0}, "F 2p": {"electrons_per_atom": 5.6, "centre_eV": -2.28, "lower_mark_eV": -4.3, "upper_mark_eV": -1.0}}, "shares_within_0.3_eV_of_the_valence_band_top_percent": {"F 2p": 60, "Pb 6s": 35, "Pb 6p": 3, "the rest": 2}, "shares_within_0.3_eV_of_the_conduction_band_bottom_percent": {"Pb 6p": 78, "F 2p": 7, "the rest": 14}, "shares_of_the_highest_filled_state_percent": {"F 2p": 58, "Pb 6s": 38, "Pb 6p": 3, "the rest": 1}, "shares_of_the_lowest_empty_state_percent": {"Pb 6p": 79, "F 2p": 7, "the rest": 15}}, "ground_state": {"method": "r²SCAN+rVV10", "program": "our DFT code", "energy_above_hull_meV_per_atom": 58, "magnetic_order": "none"}, "notes_on_the_results": {"notes": ["The remaining notes are on the crystal's structure and ground state.", "The crystal's relaxation moved far from the starting structure.", "The crystal lies 58 meV per atom above another structure of this formula, one built by analogy with a form of SrBeF₄, in space group P2_1/c."]}, "run_times": {"this_property": ["Our DFT code, r²SCAN+rVV10 single point with density of states (24 atoms, 60 k-points, 616-point k-mesh for the density of states): 35 s on 16 vCPUs (AMD EPYC)."]}}